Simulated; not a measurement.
{"formula": "Tl3PaU2Te6", "space_group": "C2/m", "property": "electric field gradients and quadrupole couplings", "method": {"name": "r²SCAN+rVV10", "program": "dft", "known_error": "In our tests on 74 crystals, none a known magnet or with a U, 83 quadrupole couplings lay typically 10% from the measured ones, but small ones can be far off, and in four salts with nearly degenerate d orbitals Fe's Mössbauer splittings were mostly 1.6 to 3 times too large."}, "notes": ["The gradients are for atoms at rest. Vzz is the tensor's principal value of largest size. A site's number counts its element's sites in the structure's order.", "Spin–orbit coupling is left out, which can move the gradients at and beside Tl, Pa, U and Te. In our tests it moved some heavy elements' by next to nothing, and Bi's in Bi₂Se₃ by over half.", "We haven't compared a gradient at Tl1 and Tl2 with measurement, so the known error doesn't cover it.", "The gradients are those of the magnetic state, whose order, uneven filling of the orbitals or slight distortion can give a site a gradient or an asymmetry that the structure's symmetry forbids. Where it makes a site's atoms differ, the largest is given.", "The remaining notes are on the crystal's structure and ground state.", "Few compounds of Pa have been made, so a missing competing phase is likelier than usual.", "A partly filled 5f shell has several states in r²SCAN, and a calculation can end in one that is up to 0.1 eV per atom above the lowest, with another gap and another ranking of the magnetic orders. In our tests, r²SCAN's volumes for metals with moments on uranium, plutonium or americium ran from 6% too small to 15% too large.", "The ground state's moments on protactinium and uranium are the spins alone, without the orbital moments that spin–orbit coupling brings. The real moments on protactinium and uranium, and their order, may be quite different, and in many such metals they vanish.", "DFT can miss strong correlation in the 5f bands of protactinium and uranium, so the real states at the Fermi level may be quite different.", "r²SCAN+rVV10 can give a metal moments that are too large, or that the real one lacks, and can choose the wrong order."], "caution": "Some of these results are doubtful; see the notes after them.", "values": {"sites": {"Tl1": {"Vzz_1e21_V_per_m2": -2.22, "asymmetry": 0.09}, "Tl2": {"Vzz_1e21_V_per_m2": -1.83, "asymmetry": 0.34}, "Pa": {"Vzz_1e21_V_per_m2": null}, "U": {"Vzz_1e21_V_per_m2": null}, "Te1": {"Vzz_1e21_V_per_m2": 4.74, "asymmetry": 0.21, "Vzz_axis": "at 59° to its shortest bond (to Pa)"}, "Te2": {"Vzz_1e21_V_per_m2": 4.45, "asymmetry": 0.29, "Vzz_axis": "at 58° to its shortest bond (to Pa)"}}}, "structure": {"cell": {"a": 7.581, "b": 13.248, "c": 8.69, "beta": 107.21}, "sites": [["Tl", "2a", 0, 0, 0], ["Tl", "4g", 0, 0.3318, 0], ["Pa", "2d", 0, 0.5, 0.5], ["U", "4h", 0, 0.1655, 0.5], ["Te", "4i", 0.2452, 0, 0.7249], ["Te", "8j", 0.2389, 0.3347, 0.7228]], "relaxed_in": "r²SCAN+rVV10", "starting_structure": "a calculated one from the Alexandria database"}, "ground_state": {"method": "r²SCAN+rVV10", "program": "dft", "energy_above_hull_meV_per_atom": 18, "magnetic_order": "antiferromagnetic", "kind_of_order_is_decided_in_this_method": false}, "notes_on_the_results": {"notes": ["In 10²¹ V/m², Vzz comes out as −12.2 (asymmetry 0.11) at Pa and −1.13 (asymmetry 0.90) at U. That isn't given as a value, since the f shell may be partly filled, and this calculation can't be relied on for which of its orbitals are filled.", "By Löwdin's projections, Te1's p orbital along the axis of Vzz holds 1.43 electrons, and the two across it 1.47 each on average; Te2's p orbital along the axis of Vzz holds 1.43 electrons, and the two across it 1.47 each on average. These counts move charge from anions to cations, so they compare only between sites with like neighbours, and to about 0.03 electron. In our tests an imbalance of under 0.2 electron followed the gradient poorly.", "At Tl1 and Tl2, a coarser mesh of k-points may change the gradient by up to a quarter, or by 0.04 × 10²¹ V/m² where it is small.", "Where the asymmetry is near 1, Vzz's sign and axis say little.", "The remaining notes are on the crystal's structure and ground state.", "The magnetic order is undecided, since the lowest states are too close to rank with confidence.", "Spin–orbit coupling takes the ground state's density of states at the Fermi level from 0.26 to 0.36 per eV per atom."]}, "run_times": {"this_property": ["r²SCAN+rVV10 single point with electric field gradients, 2 runs (24 atoms, spin-polarised): 10 min (147 k-points) and 14 min (288 k-points) on 16 vCPUs (Intel Xeon).", "r²SCAN+rVV10 single point (24 atoms, 120 k-points, spin-polarised): 8.2 min on 16 vCPUs (Intel Xeon).", "Together these used 8.5 vCPU-hours."]}}